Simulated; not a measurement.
{"formula": "La2Au2Al", "space_group": "C2/m", "property": "Mössbauer parameters", "of": {"nucleus": "197Au"}, "method": {"name": "r²SCAN", "program": "dft", "known_error": "Those of linear gold(I) were 11 to 38% too small, and those of square-planar gold(III) up to 1.9 mm/s off, most of all where the measured one is near zero. These runs use the DFT code's usual PAW data, as the ground state did."}, "notes": ["The hyperfine field rests on the calculated magnetic order, leaves out its orbital and dipolar parts, which can be as large, and isn't given as a value. It has hardly been tested at this nucleus, and may be several times off.", "Spin–orbit coupling is left out, which can move the gradients at and beside Au. In our tests it moved some heavy elements' by next to nothing, and Bi's in Bi₂Se₃ by over half.", "The gradients are those of the magnetic state, whose order, uneven filling of the orbitals or slight distortion can give a site a gradient or an asymmetry that the structure's symmetry forbids.", "The line was fitted to shifts from −1.47 to +2.45 mm/s, so one outside that range may be further off."], "caution": "The crystal's structure or ground state is in some doubt; see the notes after the results.", "structure": {"cell": {"a": 11.356, "b": 4.475, "c": 11.335, "beta": 118.71}, "sites": [["La", "4i", 0.0015, 0, 0.3365], ["La", "4i", 0.1889, 0, 0.108], ["Au", "4i", 0.3485, 0, 0.4318], ["Au", "4i", 0.4858, 0, 0.1237], ["Al", "4i", 0.279, 0, 0.6375]], "relaxed_in": "r²SCAN", "starting_structure": "a calculated one from the Alexandria database"}, "values": {"sites": {"Au1": {"isomer_shift_mm_per_s": null, "quadrupole_splitting_mm_per_s": -1.91, "Vzz_1e21_V_per_m2": -16.9, "asymmetry": 0.63, "Vzz_axis": "along b", "contact_hyperfine_field_T": null}, "Au2": {"isomer_shift_mm_per_s": null, "quadrupole_splitting_mm_per_s": -2.37, "Vzz_1e21_V_per_m2": -20.9, "asymmetry": 0.65, "Vzz_axis": "at 18° to its shortest bond (to Al)", "contact_hyperfine_field_T": null}}}, "ground_state": {"method": "r²SCAN", "program": "dft", "energy_above_hull_meV_per_atom": 52, "magnetic_order": "ferromagnetic", "kind_of_order_is_decided_in_this_method": false}, "notes_on_the_results": {"notes": ["The parameters are for atoms at rest. Velocities are for the γ ray of 77.3 keV. The splitting has the sign of eQVzz, for the ground level's tabulated quadrupole moment Q of +547 mb (Stone, IAEA, INDC(NDS)-0833, 2021). A site's number counts its element's sites in the structure's order.", "At Au1 the isomer shift comes out as +5.42 mm/s.", "At Au1 the calculation gives a contact hyperfine field of −3.5 T, counted as positive along the crystal's net spin moment.", "At Au2 the isomer shift comes out as +6.26 mm/s.", "At Au2 the calculation gives a contact hyperfine field of +2.6 T, counted as positive along the crystal's net spin moment.", "By Löwdin's projections in the DFT code, Au1's d orbitals hold 9.54 electrons, and dxy + dx²−y² − (dxz + dyz)/2 − dz² is +0.03, with z along the axis of Vzz; Au2's d orbitals hold 9.57 electrons, and dxy + dx²−y² − (dxz + dyz)/2 − dz² is +0.01, with z along the axis of Vzz. These counts move charge from anions to cations, so they compare only between sites with like neighbours, and to about 0.03 electron. A positive imbalance makes Vzz more positive, but uneven p orbitals, which aren't counted, often outweigh it.", "The isomer shift is against a source in Pt, from the density at the nucleus by a straight line that is fitted to the measured shifts of 12 sites. It misses those by nearly a fifth of their range, so the shift isn't given as a value.", "The remaining notes are on the crystal's structure and ground state.", "The magnetic order is undecided, since the lowest states are too close to rank with confidence. DFT often gives a metal weak moments that the real one lacks, so this one's may not be real."]}, "run_times": {"this_property": ["r²SCAN single point with electric field gradients (10 atoms, 1,620 k-points, spin-polarised): 4.5 min on 16 vCPUs (Intel Xeon).", "r²SCAN single point with electric field gradients on a coarser k-mesh as a check (10 atoms, 960 k-points, spin-polarised): 2.4 min on 16 vCPUs (Intel Xeon).", "r²SCAN single point (10 atoms, 450 k-points, spin-polarised): 91 s on 16 vCPUs (AMD EPYC).", "Together these used 2.2 vCPU-hours."]}}